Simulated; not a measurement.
{"formula": "Sr2In7", "space_group": "P-3m1", "property": "plasma frequency and Fermi velocity", "method": {"name": "r²SCAN", "program": "The DFT code and BoltzTraP2 26.3.1", "known_error": "In our tests on 28 metals, its plasma frequencies missed the measured ones by 13% in the median and were mostly too high, most of all in the magnets Fe and FeSn, at 1.7 and 2.6 times the measured."}, "notes": ["BoltzTraP2 interpolated the bands from 1918 irreducible k-points. The sums over the Fermi surface are at 300 K, without spin–orbit coupling. The plasma frequency is Drude's, unscreened. All electrons are taken to have one mean free path λ, which isn't calculated. Correlations that make electrons heavier are left out."], "values": {"plasma_frequency_eV": 4.73, "rms_fermi_velocity_1e5_m_per_s": 7.72, "resistivity_times_mean_free_path_1e-16_ohm_m2": 18.1, "lowest_plasma_frequency_eV": 3.42, "highest_plasma_frequency_eV": 5.27, "resistivity_times_mean_free_path_along_best_axis_1e-16_ohm_m2": 15.0, "resistivity_times_mean_free_path_along_worst_axis_1e-16_ohm_m2": 30.6}, "structure": {"cell": {"a": 6.681, "c": 6.602}, "sites": [["Sr", "2d", "1/3", "2/3", 0.1407], ["In", "1a", 0, 0, 0], ["In", "6i", 0.1787, 0.8213, 0.666]], "relaxed_in": "r²SCAN", "starting_structure": "a calculated one from the Open Quantum Materials Database"}, "ground_state": {"method": "r²SCAN", "program": "dft", "energy_above_hull_meV_per_atom": 17, "magnetic_order": "none"}, "notes_on_the_results": {"notes": ["The plasma frequency is 5.27 eV in the ab plane and 3.42 along c, with a root mean square of 4.73. On their own k-mesh, these sums have 0.41 states per eV and atom at the Fermi level.", "The resistivity times λ is 15.0 × 10⁻¹⁶ Ω m² in the ab plane and 30.6 along c, with a harmonic mean of 18.1."]}, "run_times": {"this_property": ["r²SCAN single point with band energies (9 atoms, 180 k-points, bands at 42 k-points): 17 s on 4 vCPUs (AMD EPYC).", "r²SCAN single point with band energies, 8 runs (9 atoms, 180 k-points): from 11 s (bands at 116 k-points) to 50 s (bands at 1,918 k-points) on 16 vCPUs (AMD EPYC), summing to 2.7 min.", "BoltzTraP2, band interpolation and Boltzmann transport, 5 runs (9 atoms): from 6 s (6 bands, 42 irreducible k-points) to 30 s (7 bands, 1,918 irreducible k-points) on 4 vCPUs (AMD EPYC), summing to 69 s.", "Together these used 48 vCPU-minutes."]}}